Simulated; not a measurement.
{"formula": "FeScO3", "space_group": "R3c", "property": "orbital make-up of the electronic states", "method": {"name": "r²SCAN+U (U = 2.5 eV on Fe), with Löwdin's projections of the states", "program": "our DFT code", "known_error": "In our tests on eleven compounds of Cr to Ni, VASP's U, which acts on other orbitals than our DFT code's, gave the d states 1 to 9 points more of the valence edge, in one made the lowest empty state another band's, and moved the d states' centre up by up to 0.4 eV and the anion's p down by up to 0.6 in the five where those were compared, while another choice of orbitals often changes a share by 10 to 60% of itself."}, "notes": ["Our DFT code projects the states on free atoms' orbitals, made orthogonal by Löwdin's method, and our own script averages over energy, so counts and shares are approximate.", "A shell's centre is the mean energy of the middle 80% of its filled states, over all its element's atoms, and its marks are the means around their 10% and 90% points. Its count includes its share of the bonds, so a formally empty shell has one too.", "What a shell has below the lowest energy that is counted, as in the 2s bands of N, O and F, is left out, so its count can be short.", "Energies are from the valence-band top, and states are counted down to −12 eV. A shell may have gaps between its marks, so its centre is a mean and needn't be a level. Weight in a distant band can pull a mark far out, and the centre too.", "The U lowers the filled states of the shell that it acts on and raises the empty ones, so these figures depend on its size.", "The shares of the highest filled and the lowest empty state are means over any states that are degenerate with them. Those within 0.3 eV can differ, since a flatter band nearby can outweigh that state.", "The rest of the states lies in shells that aren't named, such as most elements' outer s, or in no orbital, as between the atoms. Most metals' empty p shells aren't projected on, so their neighbours' counts and shares take in part of that weight.", "The d shell of Sc is wide enough to take in part of the neighbours' states, so its weight in the filled states can be too high.", "The remaining notes are on the crystal's structure and ground state.", "The measured crystal that matches it was made under high pressure, and may be only metastable at normal pressure.", "Another structure of this formula, one from the Materials Project in space group P6_3cm, lies 8 meV per atom below the crystal.", "A real form can lie above another if it is made at high pressure or temperature. DFT can also misrank two forms, as r²SCAN puts rutile above anatase, and hcp Co above bcc.", "In our tests on oxides, the gap in r²SCAN with a U missed measured ones by 0.5 eV on average, and was about as often too wide as too narrow.", "r²SCAN+U can choose the wrong magnetic order, or give one to a crystal that really has none."], "values": {"filled_shells": {"Fe 3d": {"electrons_per_atom": 5.7, "centre_eV": -5.28, "lower_mark_eV": -6.3, "upper_mark_eV": -1.4}, "Sc 3d": {"electrons_per_atom": 1.2, "centre_eV": -2.79, "lower_mark_eV": -4.9, "upper_mark_eV": -1.0}, "O 2p": {"electrons_per_atom": 5.1, "centre_eV": -2.26, "lower_mark_eV": -4.8, "upper_mark_eV": -0.5}}, "shares_within_0.3_eV_of_the_valence_band_top_percent": {"O 2p": 77, "Fe 3d": 17, "Sc 3d": 3, "the rest": 3}, "shares_within_0.3_eV_of_the_conduction_band_bottom_percent": {"Fe 3d": 87, "O 2p": 8, "Sc 3d": 4, "the rest": 1}, "shares_of_the_highest_filled_state_percent": {"O 2p": 78, "Fe 3d": 17, "Sc 3d": 2, "the rest": 3}, "shares_of_the_lowest_empty_state_percent": {"Fe 3d": 87, "O 2p": 6, "Sc 3d": 6, "the rest": 2}}, "structure": {"cell": {"a": 5.202, "c": 13.935}, "sites": [["Fe", "6a", 0, 0, 0], ["Sc", "6a", 0, 0, 0.2113], ["O", "18b", 0.0194, 0.3104, 0.1036]], "relaxed_in": "r²SCAN+U (U = 2.5 eV on Fe)", "starting_structure": "a measured one from the Crystallography Open Database"}, "ground_state": {"method": "r²SCAN+U", "program": "our DFT code", "energy_above_hull_meV_per_atom": 31, "magnetic_order": "antiferromagnetic"}, "run_times": {"this_property": ["Our DFT code, r²SCAN+U single point with density of states (10 atoms, 6×6×6 k-mesh, 13×13×13 k-mesh for the density of states, spin-polarised): 41 s on 16 vCPUs (AMD EPYC)."]}}